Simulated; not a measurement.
{"formula": "K2Cd2Ge2O7", "space_group": "P-31m", "property": "lattice thermal conductivity", "of": {"temperature_K": 300}, "method": {"name": "harmonic phonons by finite displacements in r²SCAN", "program": "Our DFT code for the forces and phonopy 4.13 for the interpolation, with our own scripts for the force constants and sums", "known_error": "In our tests of r²SCAN, 11 of 136 crystals with a measured structure had an imaginary mode, and in 7 crystals whose lowest mode was at 20i to 73i cm⁻¹, VASP's lay within 9 cm⁻¹ of it."}, "notes": ["The remaining notes are on the crystal's structure and ground state.", "The gap in r²SCAN is typically 20 to 30% too narrow, by our tests."], "caution": "Some of these results are doubtful; see the notes after them.", "values": {"conductivity_W_per_m_K": null}, "structure": {"cell": {"a": 5.472, "c": 7.031}, "sites": [["K", "2c", "1/3", "2/3", 0], ["Cd", "2d", "1/3", "2/3", 0.5], ["Ge", "2e", 0, 0, 0.2546], ["O", "1a", 0, 0, 0], ["O", "6k", 0.3133, 0, 0.3066]], "relaxed_in": "r²SCAN", "starting_structure": "a calculated one, made by putting other elements into a structure from the Materials Project or the Crystallography Open Database and relaxing it with the learned potential PET-OMat"}, "ground_state": {"method": "r²SCAN", "program": "our DFT code", "energy_above_hull_meV_per_atom": 0, "magnetic_order": "none"}, "notes_on_the_results": {"notes": ["No conductivity was calculated, since the Boltzmann equation needs every phonon to be real.", "There are imaginary modes at 2 of the 4 wavevectors that were calculated. The lowest calculated mode is 54i cm⁻¹ at L. It has 71% of its kinetic energy on O and 19% on Cd. O moves furthest. So the crystal would distort at 0 K, unless zero-point motion prevents it. Heat can make such a structure stable, which harmonic phonons can't show."]}, "run_times": {"this_property": ["Our DFT code, r²SCAN single point, 13 runs (13 atoms, 96 k-points): 12 to 31 s each on 4 vCPUs (Intel Xeon), summing to 6.1 min.", "Our DFT code, r²SCAN single point, 30 runs (26 atoms, 48 k-points): 10 to 24 s each on 16 vCPUs (Intel Xeon), summing to 8.3 min.", "Our DFT code, r²SCAN DFPT permittivity and Born charges with their ground state (13 atoms, 81 k-points, further k-points of its own for the field's response): 17 s on 16 vCPUs (Intel Xeon).", "phonopy, phonon spectrum and thermal properties from given force constants (13 atoms): 4 s on 4 vCPUs (AMD EPYC).", "phonopy, phonon density of states from given force constants (13 atoms): 2 s on 4 vCPUs (AMD EPYC).", "Together these used 2.7 vCPU-hours."]}}